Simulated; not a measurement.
{"property": "capture of carriers at a defect's level", "host": "wurtzite AlN", "formula": "AlN", "space_group": "P6_3mc", "defect": "C on a site of N next to Mg on a site of Al", "symbol": "C_N–Mg_Al", "level": "(+2/+1)", "method": "Every value is calculated by DFT, and not measured, in our plane-wave PAW DFT code. Each is under its method's name: the screened hybrid HSE06; DD-r²SCAN, which is r²SCAN with a share of 1/ε∞ = 0.236 of unscreened exact exchange; the middle-range hybrid HISS; or plain r²SCAN, whose gap is too narrow. The cell has 160 sites, on r²SCAN's lattice, with one mean-value k-point and smooth cutoffs centred on 480 eV (HSE06 and HISS) and 510 eV (DD-r²SCAN and r²SCAN). Each charge's start came from a search of many sites, shapes and spins in r²SCAN and HSE06, on an earlier build. HSE06 relaxed those starts. To find two states that a downhill path joins, one charge's structure is then given the other charge and relaxed. Each method relaxed both states at those spins, and followed each along the line through the minima, with closed shells kept unpolarised. Lower electronic states were searched for at both minima's structures, and not at the other points. The points take a looser SCF tolerance than the default, which moved a test's energy by under 0.2 meV. Where the carrier leaves its orbital on the defect, the difference of the two curves is extended as a straight line. Levels have Kumagai and Oba's correction (Phys. Rev. B 89, 195205), and count from that method's own band edges. The ions beyond the cell are added, as a second vibration that a point charge displaces, to the relaxation energies, Huang–Rhys factors, light, barriers and cross-sections. Cross-sections follow Alkauskas, Yan and Van de Walle (Phys. Rev. B 90, 075202), on each method's anharmonic curves. All take HSE06's electron–phonon coupling with the bands within 26 meV of the edge, uncorrected for the cell's charge, and a point charge's Sommerfeld factor at HSE06's harmonic mean mass. That analysis is by our own code. There is no spin–orbit coupling, dispersion term, vibrational entropy or narrowing of the gap by vibrations.", "lab_check": {"result": "This kind missed most of the marks that were set before it was compared with measurements. Only its levels passed. The figures are HSE06's, mostly for Si, Ge and GaN, and no gate oxide or silicon nitride was checked.", "levels": "Passed in HSE06 and DD-r²SCAN, and missed in the other two. 55 of 57 were found, and missed by 0.13 eV on average (10% of the gap), and by up to 0.67. DD-r²SCAN's missed by 0.13, HISS's by 0.18 and r²SCAN's by 0.28. Differences within a host missed by 0.14 eV, which is 90% of their mean size, though those over 0.2 eV had the right sign in 93% of pairs. The only three in oxides (Ga₂O₃ and ZnO) were all about 0.4 eV too shallow (34 to 71% of their depth). HSE06's gaps of GaN and AlN are 8% too narrow, and the other hybrids' 5 to 16% too wide. Oxides' gaps may be further off.", "relaxation_energies": "Missed. 20 were too large by 0.17 eV on average (53% of the measured mean), as an offset and not a factor, and the other hybrids' were larger still. In GaN about 0.07 eV of that comes from how the measured ones are defined. Changes within a host were good to 28%, and those over 0.1 eV had the right sign in 96% of pairs. Ten phonon energies were 37% too low, largely as they leave out the ions beyond the cell.", "light": "Missed. All 16 energies were too low, by 0.45 eV on average (17%; DD-r²SCAN's missed by 12% and HISS's by 11%) and by up to 1.3 in ZnO, though changes over 0.2 eV within a host all had the right sign. Ten widths in GaN were within 11% on average, but their order was unreliable.", "cross_sections": "Missed badly. 30 of 44 got a value. The 16 that release under three times their relaxation energy were off by a median factor of 10, and by up to 10⁵. The other 14 were off by a median factor of about 6,000, and by up to 10¹⁰ or more, nearly all too low, as were all 7 at attractive centres.", "barriers": "Missed. The cross-sections' own had a value for only 11, which missed by 0.02 eV on average, or as much as their size. Of the 16 classical barriers on the curves, 8 were under 0.1 eV, and the rest were 0.12 to 2.3 eV. So a high barrier or a small cross-section here doesn't show that the real capture is slow."}, "known_error": "A random sample, of 69 levels of 25 defects, was repeated in HSE06 in a cell about twice as large, at one k-point. In gaps over 2 eV the levels moved by 0.3% of the gap on average, the relaxation energies by 1.5% of their mean and the barriers by 5% of theirs. In narrower gaps those were 1.3%, 7% and 27%, the last mostly in a few cases. Cross-sections typically moved under twofold, but at worst by over 10⁵ (in Ge). By the later, fuller set of those repeats, about one in nine distances between the minima, and one in seven Huang–Rhys factors, moved by 10% or more. Searching 26 crossings in all coordinates changed their barriers by about 20% of their mean, and lowered 5 by over 0.1 eV. In a small cell, VASP's HSE06 repeated 172 sums of the two relaxation energies to 0.3% of their mean in the wider gaps, and to 0.5% in the narrower. In one more it ended in another electronic state, and was 55% higher. A barrier that rests on an extended curve is rough. Searching 61 defects again, with three times the random moves, found a lower state at 7 of their 183 stable charges (4%).", "definitions": "Q is the mass-weighted distance along the straight line from the higher charge's minimum (x = 0) to the lower's (x = 1). A charge's relaxation energy is its energy at the other's structure above its own minimum. Its phonon energy is from the cell's curvature along Q about that minimum, and its Huang–Rhys factor counts the phonons in its relaxation. A barrier on the curves is the least classical energy at which the two states meet, with the carrier at its band's edge. Tunnelling or a crossing off the line can make a real activation energy far lower, and a repulsive centre's field adds to it. Marcus's is (released − λ)²/4λ, for the mean relaxation energy λ, where the two are within twofold. A capture is inverted if it releases more than the final charge's relaxation energy. Light's energies are vertical ones, between the level and that band's edge. They're given where they lie in the gap and both charges keep the carrier on the defect, and don't show that it glows. A width is at half height, for a Gaussian. It takes one vibration along the line for all those in the cell, and so is narrower than they would give wherever soft and stiff ones both take part. A cross-section is for direct capture by many phonons alone, into one final structure, and is the coefficient over √(3kT/m), with the density-of-states mass. It leaves out capture through excited or hydrogen-like states, other vibrations, Auger capture and light, so a real one can be far larger. The carrier is taken to be in its band, though many oxides trap holes by themselves. A host's atom between the sites, with an empty site beside it, has sometimes just swung aside by about 1 Å, with its bonds whole. A small v is a vacancy.", "notes_with_values_in_HSE06_unless_they_name_another_method": ["Some of these results are doubtful; see the notes after them."], "band_gap_eV": {"HSE06": 5.59, "DD-r²SCAN": 6.65, "HISS": 6.62, "r²SCAN": 4.91}, "level_above_valence_band_eV": {"HSE06": 0.98, "DD-r²SCAN": 1.34, "HISS": 1.4, "r²SCAN": 0.31}, "distance_between_the_minima_u½Å": {"HSE06": 2.15, "DD-r²SCAN": 2.22, "HISS": 2.32, "r²SCAN": 1.99}, "longest_move_of_an_atom_Å": {"HSE06": 0.3, "DD-r²SCAN": 0.32, "HISS": 0.32, "r²SCAN": 0.29}, "part_of_each_relaxation_energy_from_ions_beyond_the_cell_eV": 0.2, "states": [{"charge": 2, "net_spin_μB": 0, "structure_in_HSE06": "One C lies 0.99 Å from a 4-fold site of N, with 1 N at 1.38 Å, 2 Al at 1.97 to 1.98 Å and 1 Mg at 2.57 Å. One Mg lies on a 4-fold site of Al, with 3 N at 1.98 to 2.02 Å and 1 C at 2.57 Å. Those two atoms are 2.57 Å apart. Of the host's other atoms, these have drawn together: Al–N from 3.08 to 2.26 Å. Of the host's other atoms, these have drawn apart: Al–N from 1.90 to 3.22 Å.", "relaxation_energy_eV": {"HSE06": 1.2, "DD-r²SCAN": 1.31, "HISS": 1.42, "r²SCAN": 0.99}, "phonon_energy_meV": {"HSE06": 47, "DD-r²SCAN": 48, "HISS": 47, "r²SCAN": 48}, "Huang_Rhys_factor": {"HSE06": 23.0, "DD-r²SCAN": 25.0, "HISS": 28.0, "r²SCAN": 18.0}}, {"charge": 1, "net_spin_μB": 1, "structure_in_HSE06": "One C lies 0.71 Å from a 4-fold site of N, with 1 N at 1.58 Å, 3 Al at 1.94 to 2.25 Å and 1 Mg at 2.37 Å. One Mg lies on a 4-fold site of Al, with 3 N at 1.99 to 2.04 Å and 1 C at 2.37 Å. Those two atoms are 2.37 Å apart. Of the host's other atoms, these have drawn together: Al–N from 3.08 to 2.28 Å. Of the host's other atoms, these have drawn apart: Al–N from 1.90 to 3.32 Å.", "relaxation_energy_eV": {"HSE06": 1.3, "DD-r²SCAN": 1.39, "HISS": 1.43, "r²SCAN": 1.22}, "phonon_energy_meV": {"HSE06": 48, "DD-r²SCAN": 48, "HISS": 47, "r²SCAN": 48}, "Huang_Rhys_factor": {"HSE06": 25.0, "DD-r²SCAN": 27.0, "HISS": 28.0, "r²SCAN": 23.0}}], "electron_capture": {"reaction": "C_N–Mg_Al(+2) + e⁻ → C_N–Mg_Al(+1)", "centre": "attractive", "energy_released_eV": {"HSE06": 4.61, "DD-r²SCAN": 5.31, "HISS": 5.22, "r²SCAN": 4.59}, "barrier_rests_on_an_extended_curve_in": "HSE06, DD-r²SCAN, HISS and r²SCAN", "barrier_on_the_curves_eV": {"HSE06": "over 2.5", "DD-r²SCAN": "over 2.5", "HISS": "over 2.5", "r²SCAN": "over 2.5"}, "Marcus's_barrier_eV": {"HSE06": 2.26, "DD-r²SCAN": "over 2.5", "HISS": "over 2.5", "r²SCAN": "over 2.5"}, "emitted_light_eV": {"HSE06": 3.31, "DD-r²SCAN": 3.92, "HISS": 3.79, "r²SCAN": 3.37}, "its_width_at_0_K_eV": {"HSE06": 0.62, "DD-r²SCAN": 0.63, "HISS": 0.63, "r²SCAN": 0.62}, "absorbed_light_that_frees_the_carrier_eV": {"DD-r²SCAN": 6.62}, "doubts_on_the_cross_section": "In HSE06 the capture releases over three times its relaxation energy, where one vibration gives far too little, and other routes usually take over. An attractive centre often captures much faster through its hydrogen-like states.", "direct_multiphonon_cross_section_at_300_K_cm²": {"HSE06": "under 1e-24", "DD-r²SCAN": "under 1e-24", "HISS": "under 1e-24", "r²SCAN": "under 1e-24"}, "in_HSE06": {"coupling_eV_per_u½Å": 0.039, "coupling_taken_at": "C_N–Mg_Al(+1)", "Sommerfeld_factor_at_300_K": 22.0}}, "hole_capture": {"reaction": "C_N–Mg_Al(+1) + h⁺ → C_N–Mg_Al(+2)", "centre": "repulsive", "energy_released_eV": {"HSE06": 0.98, "DD-r²SCAN": 1.34, "HISS": 1.4, "r²SCAN": 0.31}, "barrier_on_the_curves_eV": {"HSE06": 0.01, "DD-r²SCAN": 0.0, "HISS": 0.0}, "Marcus's_barrier_eV": {"HSE06": 0.01, "DD-r²SCAN": 0.0, "HISS": 0.0, "r²SCAN": 0.14}, "absorbed_light_that_frees_the_carrier_eV": {"HSE06": 2.28, "DD-r²SCAN": 2.72, "HISS": 2.83, "r²SCAN": 1.53}, "direct_multiphonon_cross_section_at_300_K_cm²": {"HSE06": 1.2e-18, "DD-r²SCAN": 1.9e-18, "HISS": 1.9e-18, "r²SCAN": 8.3e-21}, "its_range_among_the_hybrids_in_decades": 0.2, "in_HSE06": {"coupling_eV_per_u½Å": 0.012, "coupling_taken_at": "C_N–Mg_Al(+2)", "Sommerfeld_factor_at_300_K": 0.0011, "coefficient_at_300_K_cm³_per_s": 1.1e-11, "cross_section_cm²": {"150 K": 1.6e-19, "450 K": 2.7e-18}, "its_activation_energy_near_300_K_eV": 0.06}}, "agreement_between_methods": {"the_level_lies": {"in the gap's lower half": "HSE06, DD-r²SCAN, HISS and r²SCAN"}, "the_lower_barrier_on_the_curves_is": {"the hole's": "HSE06, DD-r²SCAN, HISS and r²SCAN"}, "the_electron's_capture_is": {"inverted": "HSE06, DD-r²SCAN, HISS and r²SCAN"}, "the_hole's_capture_is": {"not inverted": "HSE06, HISS and r²SCAN", "inverted": "DD-r²SCAN"}, "range_of_λ_among_the_hybrids_as_percent_of_its_mean": 13}, "atoms_in_HSE06": {"orbital_that_takes_the_carrier": "By Löwdin's projections at x = 0.5 and one k-point, which can make like atoms differ, it has 58% on C1 (mostly p) and 13% on N1 (mostly p), and 2% on the half of the atoms that is furthest from the defect.", "bonds_and_near_distances_that_change_most_Å_from_+2_to_+1": ["Al3–C1 2.774 → 2.254", "N1–C1 1.382 → 1.585", "C1–Mg1 2.567 → 2.372", "Al4–N1 2.043 → 1.958", "N1–Al5 2.063 → 1.993", "Al3–N6 1.839 → 1.901"], "columns": "atom | place at x = 0, in Å from the defect's middle | move to x = 1, in Å | moments at x = 0 and 1, in μB | Bader charges likewise", "nearest_atoms": ["C1 | -1.09 -0.28 -0.61 | 0.12 -0.18 0.21 | 0.00 0.53 | -0.74 -1.47", "Mg1 | 1.09 0.28 0.61 | -0.05 0.01 -0.02 | 0.00 0.05 | 1.68 1.68", "N1 | -1.76 0.11 -1.76 | -0.01 -0.03 0.10 | 0.00 0.10 | -1.86 -1.88", "Al1 | -2.28 0.43 0.78 | 0.04 -0.04 -0.01 | 0.00 0.04 | 2.46 2.46", "Al2 | -0.23 -0.76 -2.33 | -0.01 0.00 0.12 | 0.00 0.03 | 2.46 2.46", "N2 | 1.02 2.17 0.01 | 0.02 0.03 0.01 | 0.00 0.02 | -2.44 -2.45", "N3 | 2.71 -0.70 0.00 | -0.01 0.02 0.00 | 0.00 0.00 | -2.46 -2.46", "N4 | 1.04 0.26 2.64 | 0.00 0.01 0.00 | 0.00 0.00 | -2.46 -2.46", "Al3 | -0.47 -2.65 0.69 | -0.06 0.21 -0.12 | 0.00 0.05 | 2.43 2.45", "Al4 | -3.65 -0.67 -1.71 | 0.07 -0.01 0.02 | 0.00 0.02 | 2.48 2.48", "Al5 | -2.03 2.16 -1.70 | 0.05 -0.09 0.02 | 0.00 0.02 | 2.48 2.48", "N5 | -2.04 -3.29 0.03 | -0.03 -0.03 0.00 | 0.00 0.04 | -2.46 -2.47", "N6 | -0.48 -2.39 2.52 | -0.01 0.02 -0.04 | 0.00 0.00 | -2.47 -2.47"]}, "curves_in_HSE06": {"columns": "x | Q in u½Å | the cell's energy in eV above its own minimum, of C_N–Mg_Al(+2) | of C_N–Mg_Al(+1). Brackets mark a point that the curve leaves out, as one charge's electrons are changing their state there or before it, and a dash one that wasn't obtained.", "points": ["-1.28 | -2.75 | 2.631 | (6.130)", "-0.97 | -2.10 | 1.428 | 4.496", "-0.67 | -1.44 | 0.627 | 3.132", "-0.35 | -0.76 | 0.163 | 2.027", "0.00 | 0.00 | 0.000 | 1.102", "0.25 | 0.54 | 0.072 | 0.626", "0.50 | 1.08 | 0.273 | 0.284", "0.75 | 1.61 | 0.586 | 0.074", "1.00 | 2.15 | 1.000 | 0.000", "1.35 | 2.90 | 1.738 | 0.167", "1.65 | 3.54 | 2.551 | 0.646", "1.91 | 4.12 | (3.479) | 1.459", "2.15 | 4.64 | – | 2.671"]}, "host_crystal": {"primitive_cell_Å": ["3.1071 0.0000 0.0000", "-1.5536 2.6908 0.0000", "0.0000 0.0000 4.9789"], "supercell_matrix": [[-4, 0, 0], [1, -2, 2], [2, 5, 0]], "nearest_image_Å": 12.4, "means_over_directions_in_r²SCAN": {"optical_permittivity": 4.24, "static_permittivity": 8.23, "mean_longitudinal_optical_phonon_meV": 113}, "masses_of_one_band_and_valley_in_HSE06": {"electron": {"density_of_states": 0.3, "harmonic_mean": 0.3}, "hole": {"density_of_states": 1.6, "harmonic_mean": 0.64}}}, "notes_on_the_results": {"notes_with_values_in_HSE06_unless_they_name_another_method": ["This C_N–Mg_Al(+2) lies 0.21 eV above the lowest that was found at that charge, and so is metastable. The level between the two charges' lowest states is at 1.19 eV from the valence band's edge.", "C_N–Mg_Al(+2) is never the lowest charge (a negative U), by at least 0.06 eV: +4 and 0 are equal at 0.87 eV from the valence band's edge.", "At the other charge's structure C_N–Mg_Al(+2) has a lower electronic state than the one whose values are given: by 0.07 eV in DD-r²SCAN (net spin 0 μB).", "C_N–Mg_Al(+1) is never the lowest charge (a negative U), by at least 0.38 eV: +4 and 0 are equal at 0.87 eV from the valence band's edge.", "In r²SCAN the search's lowest C_N–Mg_Al(+1) had a net spin of 3 μB, but that method's values here are at HSE06's spin."]}, "run_times": ["HSE06 relaxation and search for lower electronic states in our DFT code, 4 runs (160 atoms): 17 to 26 s each on one H100.", "HSE06 in our DFT code: both charges' relaxations, the points of both curves, and the searches for lower electronic states (160 atoms): 145 s on one H100.", "HSE06 relaxation of the perfect supercell, and band edges in the primitive cell, in our DFT code (160 atoms): 16 s on one H200.", "HSE06 electron–phonon couplings with the band edges in our DFT code (160 atoms): 92 s on one H100.", "DD-r²SCAN in our DFT code: both charges' relaxations, the points of both curves, and the searches for lower electronic states (160 atoms): 222 s on one H100.", "DD-r²SCAN relaxation of the perfect supercell, and band edges in the primitive cell, in our DFT code (160 atoms): 17 s on one H200.", "HISS in our DFT code: both charges' relaxations, the points of both curves, and the searches for lower electronic states (160 atoms): 238 s on one H100.", "HISS relaxation of the perfect supercell, and band edges in the primitive cell, in our DFT code (160 atoms): 34 s on one H200.", "r²SCAN in our DFT code: both charges' relaxations, the points of both curves, and the searches for lower electronic states (160 atoms): 812 s on 32 vCPUs (Intel Xeon Platinum 8488C).", "r²SCAN relaxation of the perfect supercell, and band edges in the primitive cell, in our DFT code (160 atoms): 12 s on one H200."]}